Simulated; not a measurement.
{"formula": "Cs2CdSn3Se8", "space_group": "P2_12_12_1", "property": "relaxed structure and ground state", "method": {"name": "revPBE+D3", "program": "dft", "in_general": "The crystal is relaxed with density functional theory in a plane-wave PAW code, using revPBE+D3, with spin. That is revPBE, a GGA functional, with the D3(BJ) correction for dispersion forces. DFT starts from a learned potential's guess (PET-MAD or PET-OMat) where that lies near the starting structure, and from the starting structure too where the guess goes far. A few collinear magnetic orders are tried wherever a moment survives, and the relaxation keeps the starting symmetry unless such an order lowers it. All this is at 0 K, for perfectly ordered crystals, without zero-point energy, spin–orbit coupling or a Hubbard U."}, "values": {"volume_Å3_per_atom": 32.75, "density_g_per_cm3": 4.95, "formation_energy_eV_per_atom": -0.614, "band_gap_eV": 1.1, "least_direct_gap_eV": 1.1, "magnetic_order": "none"}, "structure": {"cell": {"a": 7.932, "b": 12.509, "c": 18.484}, "sites": [["Cs", "4a", 0.2406, 0.1801, 0.1576], ["Cs", "4a", 0.2488, 0.8799, 0.0491], ["Cd", "4a", 0.0165, 0.9962, 0.3455], ["Sn", "4a", 0.0062, 0.4807, 0.6531], ["Sn", "4a", 0.232, 0.4188, 0.9834], ["Sn", "4a", 0.2427, 0.4408, 0.3232], ["Se", "4a", 0.0111, 0.1223, 0.9504], ["Se", "4a", 0.0195, 0.1143, 0.7387], ["Se", "4a", 0.0268, 0.8704, 0.2288], ["Se", "4a", 0.0394, 0.863, 0.4577], ["Se", "4a", 0.2357, 0.6342, 0.1611], ["Se", "4a", 0.2332, 0.6225, 0.9571], ["Se", "4a", 0.2426, 0.8561, 0.8512], ["Se", "4a", 0.2479, 0.645, 0.3502]], "relaxed_in": "revPBE+D3", "starting_structure": "a measured one from the Crystallography Open Database", "before_relaxation": {"space_group": "P2_12_12_1", "cell": {"a": 7.934, "b": 12.734, "c": 18.539}, "sites": [["Cs", "4a", 0.2448, 0.1832, 0.1571], ["Cs", "4a", 0.2498, 0.8736, 0.0512], ["Cd", "4a", 0.0209, 0.9972, 0.3468], ["Sn", "4a", 0.01, 0.4796, 0.6529], ["Sn", "4a", 0.2336, 0.427, 0.9847], ["Sn", "4a", 0.2373, 0.4468, 0.3217], ["Se", "4a", 0.0069, 0.115, 0.9499], ["Se", "4a", 0.0128, 0.1049, 0.7381], ["Se", "4a", 0.0255, 0.8781, 0.2302], ["Se", "4a", 0.0344, 0.8698, 0.4599], ["Se", "4a", 0.2333, 0.6292, 0.1587], ["Se", "4a", 0.2357, 0.6217, 0.9516], ["Se", "4a", 0.2375, 0.8613, 0.8516], ["Se", "4a", 0.241, 0.6423, 0.3559]]}}, "measured": ["Measured at an unlisted temperature: a = 7.934 Å, b = 12.734 Å and c = 18.539 Å (Morris et al., Chemistry of Materials, 2013; COD 4001813). The relaxed volume is 2.1% smaller. In the measured cell, the relaxed fractional coordinates put every atom within 0.14 Å of its measured place."], "notes_on_the_results": {"notes": ["Relaxed Cs₂CdSn₃Se₈: space group P2_12_12_1, 56 atoms in the primitive cell, 32.75 Å³ per atom, 4.95 g/cm³", "Neighbours: Cs1 has 11 Se at 3.61 to 4.43 Å, 1 Cs at 4.26 Å, 3 Sn (1 at 4.39, 1 at 4.47 and 1 at 4.55 Å) and 2 Cd at 4.45 and 4.53 Å [1 more Se at 5.08 Å]. Cs2 has 9 Se at 3.64 to 4.09 Å. Cd has 4 Se (1 at 2.64, 1 at 2.66 and 2 at 2.67 Å) [CdSe₄ tetrahedron, angles 95 to 120°]. Sn1, Sn2 and Sn3 have 4 Se at 2.50 to 2.61 Å [SnSe₄ tetrahedron, angles 97 to 118°]. Se1, Se2 and Se6 have 2 Sn at 2.57 to 2.61 Å (83 to 100° apart) and 3 Cs at 3.64 to 4.41 Å. Se3 has 1 Sn at 2.50 Å, 1 Cd at 2.67 Å (Sn–Se–Cd 94°) and 3 Cs (1 at 3.76, 1 at 3.82 and 1 at 4.43 Å). Se4 has 1 Sn at 2.51 Å, 1 Cd at 2.67 Å (Sn–Se–Cd 96°) and 3 Cs (1 at 3.84, 1 at 4.00 and 1 at 4.12 Å). Se5 has 1 Sn at 2.51 Å, 1 Cd at 2.64 Å (Sn–Se–Cd 104°) and 1 Cs at 3.71 Å. Se7 has 1 Sn at 2.52 Å, 1 Cd at 2.66 Å (Sn–Se–Cd 98°) and 2 Cs at 3.61 and 3.67 Å. Se8 has 2 Sn at 2.59 and 2.60 Å (83° apart) and 2 Cs at 3.90 and 4.08 Å. The shortest Sn–Sn distance is 3.45 Å and Cd–Sn 3.80 Å.", "Formation energy: −0.614 eV per atom, from bcc Cs (space group Im-3m), hcp Cd (space group P6_3/mmc), white Sn (space group I4_1/amd; revPBE+D3 puts this form 96 meV per atom lower than grey Sn) and trigonal Se (space group P3_121).", "Magnetism: no moments survive from a start with parallel spins.", "Band gap (revPBE+D3): 1.10 eV, direct, at Γ."]}, "run_times": {"this_calculation": ["The learned potential PET-MAD, first guess at the structure, which DFT may not use (56 atoms): 19 s on 4 vCPUs (AMD EPYC).", "revPBE+D3 single point, 2 runs (56 atoms): 67 s (24 k-points) and 75 s (6 k-points, spin-polarised) on 16 vCPUs (Intel Xeon).", "revPBE+D3 relaxation (56 atoms, 6 k-points, 8 steps): 74 s on 16 vCPUs (AMD EPYC).", "revPBE+D3 single point with band energies, 3 runs (56 atoms, 6 k-points): from 41 s (bands at 8 k-points) to 2.3 min (bands at 27 k-points) on 16 vCPUs (AMD EPYC), summing to 4.1 min.", "s-dftd3, D3 dispersion energies at several volumes (56 atoms): 2 s on 4 vCPUs (AMD EPYC).", "Together these used 2.1 vCPU-hours."]}}